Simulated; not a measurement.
{"formula": "SrCu4Al8", "space_group": "I4/mmm", "property": "optical response and colour of a metal", "method": {"name": "r²SCAN", "program": "dft", "known_error": "In our tests on 21 metals, its reflectance near 633 nm missed the measured one by 4 percentage points in the median, but by 19 to 28 in copper, TiN and AuAl₂, and in an earlier test by 38 in VN."}, "notes": ["The spectrum is that of independent particles, without local fields or spin–orbit coupling. The free electrons' damping isn't calculated, but taken as 0.1 eV. The transitions between bands are smeared by 0.1 eV, and their lifetimes, which would smooth peaks and dips, are left out.", "A reflectance is a flat surface's at normal incidence, and the colour is that of its mirror reflection in daylight. They and ε are means over polarisations. The film is free-standing and has that mean ε, and the sunlight is AM1.5G. The sphere is far smaller than the wavelength, and a value for a range is a mean over photon energy.", "r²SCAN puts the filled d bands of Cu too high, so any transitions from them begin too low, in a true metal by some tenths of an eV.", "The lowest plasmon is taken as the first energy at which ε₁ rises through zero with an ε₂ under 2, or under 5 if that zero is sharp. The strongest peak of energy loss can lie far higher. Over 8 eV ε₁ often grazes zero, so the plasmon can be many eV wide, and another zero could have counted. Its energy hasn't been tested against measurement."], "structure": {"cell": {"a": 8.864, "c": 5.132}, "sites": [["Sr", "2a", 0, 0, 0], ["Cu", "8f", 0.25, 0.25, 0.25], ["Al", "8i", 0.35, 0, 0], ["Al", "8j", 0.2764, 0.5, 0]], "relaxed_in": "r²SCAN", "starting_structure": "a calculated one, made by putting other elements into a structure from the Materials Project or the Crystallography Open Database and relaxing it with the learned potential PET-OMat"}, "values": {"unscreened_plasma_energy_of_free_electrons_eV": 4.66, "least_unscreened_plasma_energy_over_polarisations_eV": 4.6, "polarisation_of_plasmon_and_onset": "none, as they are those of the mean ε", "lowest_plasmon_eV": 15.33, "interband_onset_eV": null, "reflectance_percent": {"450 nm": 71, "550 nm": 66, "633 nm": 65, "650 nm": 65}, "permittivity_at_633_nm": {"ε1": -5.3, "ε2": 36}, "interband_ε2": {"0.5 eV": 80, "0.75 eV": 57, "1 eV": 47, "1.25 eV": 41, "1.5 eV": 42, "2 eV": 36, "3 eV": 18, "5 eV": 5.7}, "plasmonic_quality_−ε1/ε2_at_633_nm": 0.15, "colour_CIELAB": {"L*": 85, "a*": 0, "b*": -4, "C*": 4}, "sunlight_absorbed_by_an_opaque_piece_percent": 32, "daylight_through_a_10_nm_film_percent": 11, "width_of_hyperbolic_range_eV": 0.0, "absorption_of_a_small_sphere_in_water_um2_per_um3": {"400 to 700 nm": 8.3, "700 to 1350 nm": 3.3}, "mean_interband_ε2_from_800_to_2500_nm": 50}, "ground_state": {"method": "r²SCAN", "program": "dft", "energy_above_hull_meV_per_atom": 31, "magnetic_order": "none"}, "notes_on_the_results": {"notes": ["The free electrons' plasma energy is 4.66 eV (4.7 across c and 4.6 along c). The mean ε₁ first rises through zero at 1.28 eV, but with an ε₂ of 41 that is too damped to count as a plasmon. The lowest zero that is sharp, or has little loss, is the plasmon at 15.33 eV.", "The mean ε₂ of the transitions between bands is already over 1 at 0.3 eV, the lowest energy that is looked at, so no onset is given. A clear window, in which it stays under 1 just above the plasmon, is looked for only where the plasmon lies under 5 eV.", "The absorption of a small sphere of it in water has no strong, clear peak between 0.5 and 5 eV, but rises to 79 μm² per μm³ by 5 eV. The sphere's plasmon needs ε₁ near −3.5 and a small ε₂.", "From 1.21 eV to 1.71 eV, ε₁ is negative for one polarisation and positive for another. But to count as hyperbolic it has to be larger in size than ε₂ in both, and no such range is 0.05 eV wide. Within that stretch it comes nearest at 1.56 eV, where ε is −2.2 + 40i across c and 4.4 + 45i along c."]}, "run_times": {"this_property": ["r²SCAN single point with independent-particle optics (13 atoms, 320 k-points, 67 empty bands, k·p interpolation between the k-points): 26 min on 4 vCPUs (AMD EPYC)."]}}